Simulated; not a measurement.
{"formula": "EuTiO3", "space_group": "Pm-3m", "property": "relaxed structure and ground state", "method": {"name": "optB86b-vdW", "program": "VASP 6.6.1", "in_general": "The crystal is relaxed with density functional theory in VASP, a plane-wave PAW code, using optB86b-vdW, a nonlocal van der Waals functional, with spin. DFT starts from a learned potential's guess (PET-MAD or PET-OMat) where that lies near the starting structure, and from the starting structure too where the guess goes far. A few collinear magnetic orders are tried wherever a moment survives, and the relaxation keeps the starting symmetry unless such an order lowers it. All this is at 0 K, for perfectly ordered crystals, without zero-point energy, spin–orbit coupling or a Hubbard U. VASP gives the energies, forces and stresses, and our own optimiser moves the atoms and the cell, with the stress corrected for the finite cutoff.", "caveats": ["The ground state's runs didn't search the filling of the open d or f shell, so a state of lower energy, perhaps with a gap, may have been missed."]}, "caution": "Some of these results are doubtful; see the notes after them.", "structure": {"cell": {"a": 3.899}, "sites": [["Eu", "1a", 0, 0, 0], ["Ti", "1b", 0.5, 0.5, 0.5], ["O", "3c", 0, 0.5, 0.5]], "relaxed_in": "optB86b-vdW", "starting_structure": "a measured one from the Crystallography Open Database", "before_relaxation": {"space_group": "Pm-3m", "cell": {"a": 3.905}, "sites": [["Eu", "1a", 0, 0, 0], ["Ti", "1b", 0.5, 0.5, 0.5], ["O", "3c", 0, 0.5, 0.5]]}}, "values": {"volume_Å3_per_atom": 11.85, "density_g_per_cm3": 6.94, "formation_energy_eV_per_atom": -3.385, "band_gap_eV": 0.0, "magnetic_order": "antiferromagnetic", "net_spin_moment_μB_per_formula_unit": 0.0, "largest_atomic_spin_moment_μB": 6.61}, "measured": ["Measured at an unlisted temperature: a = 3.905 Å (Brous et al., Acta Crystallographica 6, 67, 1953; COD 2310755). The relaxed volume is 0.5% smaller."], "notes_on_the_results": {"notes": ["Relaxed EuTiO₃: space group Pm-3m, 5 atoms in the primitive cell, 11.85 Å³ per atom, 6.94 g/cm³", "Neighbours: Eu has 12 O at 2.76 Å [EuO₁₂ cuboctahedron]. Ti has 6 O at 1.95 Å [TiO₆ octahedron]. O has 2 Ti at 1.95 Å (180° apart) and 4 Eu at 2.76 Å. The shortest Eu–Ti distance is 3.38 Å, Eu–Eu 3.90 Å and Ti–Ti 3.90 Å.", "Formation energy: −3.385 eV per atom, from bcc Eu (space group Im-3m, antiferromagnetic in optB86b-vdW), ω-Ti (space group P6/mmm; optB86b-vdW puts this form 11 meV per atom lower than hcp Ti) and O₂ molecules.", "Magnetism: undecided, since the lowest states are too close to rank with confidence. One has a net moment of 6.9 μB per formula unit, and the results here are for another, which is antiferromagnetic, with no net moment. Spins are opposed in all of the Eu–Eu pairs at 3.90 Å and in none at 5.51 Å. The spins form alternating (111) layers, 2.3 Å apart. The pairs that O bridges at over 140° are Eu–O–Eu at 5.51 Å (180°), all parallel. The moments within atomic spheres, whose radii are about 0.4 of each atom's shortest bond and so grow with it, are Eu ±6.61 μB.", "This is the lowest state found from 16 collinear starts. On the structure relaxed from parallel spins, rougher runs with fewer k-points give the states these energies in meV per Eu, by the share of Eu–Eu pairs that are opposed: this order (all at 3.90 Å and none at 5.51 Å), −6.3; parallel, 0; 2/3 at 3.90 Å and 2/3 at 5.51 Å, +4.6; 1/3 at 3.90 Å and 2/3 at 5.51 Å, +6.4. With the full k-points, and relaxed only where that promised a gain, this state lies 5.7 meV per Eu below parallel spins. This order promised next to none, so its structure is the one to which the parallel start relaxed.", "Band gap (optB86b-vdW): none, as the valence and conduction bands overlap, by at least 0.04 eV. The density of states at the Fermi level, averaged over about 0.1 eV, is 0.55 per eV per atom. But optB86b-vdW puts europium's filled 4f states too high, which often closes a gap. The electrons here nearly fill whole bands, so the real crystal may well be a semiconductor."], "on_the_method": {"caveats": ["The density of states at the Fermi level, averaged over about 0.1 eV, is 0.55 per eV per atom. But optB86b-vdW puts europium's filled 4f states too high, which often closes a gap."]}}, "run_times": {"this_calculation": ["VASP, optB86b-vdW single point, 22 runs (spin-polarised): from 22 s (5 atoms, 5×5×5 k-mesh, light settings) to 2.1 min (10 atoms, 7×7×7 k-mesh) on 16 vCPUs, summing to 20 min.", "VASP, optB86b-vdW single point, 3 runs (20 atoms, 64 k-points, spin-polarised, light settings): 2.2 to 3.2 min each on 32 vCPUs, summing to 8.1 min.", "The learned potential PET-OMat, finite-difference Hessian to precondition DFT's relaxation (5 atoms): 11 s on 4 vCPUs (Intel Xeon).", "VASP, optB86b-vdW relaxation (5 atoms, 500 k-points, spin-polarised, 3 steps): 2.5 min on 16 vCPUs (AMD EPYC).", "VASP, optB86b-vdW single point with band energies (10 atoms, 7×7×7 k-mesh, bands at 45 k-points, spin-polarised): 3.4 min on 16 vCPUs (AMD EPYC).", "Together these used 11 vCPU-hours."]}}